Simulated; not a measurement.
{"material": "amorphous SiO₂/largely crystalline HfO₂ with an oxide layer of 50% Ac and 50% P", "family": "dipole layers between amorphous silica and largely crystalline hafnia", "design": {"dopant": "P", "codopant": "Ac", "share": 50}, "added_cations_1e14_per_cm2": {"Ac": 3.63, "P": 3.63}, "method": "Learned potentials made this structure. NEP89 quenched the two films, and PET-MAD relaxed them, and then, with every mass set to 25 u, melted the middle of the stack at 5000 K, held it at 3200 K for 4.5 ps, cooled it to 1400 K in 9 ps and then to 100 K, and relaxed it. r²SCAN at 500 eV (PAW, Γ point, dipole correction) then relaxed it for up to 12 steps, towards 0.12 eV/Å. Atoms tagged 0 stayed where the potentials put them, and those tagged 2 moved as one body. The undoped stacks' and crystalline oxides' values were calculated beforehand in the DFT code, with the same PAW files. A threshold shift is the vacuum step of a blank, which is the same stack with a layer of HfO₂, less this stack's. In trials with P alone, no chain of bonds joined the silica to the hafnia in 3 of 16 cells. The shift of such a cell is that of two separate faces with the oxide between them, and not of a bonded gate stack.", "check_against_measurements": "This method missed its check: for six elements, differences between mean shifts were 0.32 V off, where 0.25 was allowed and predicting no change gives 0.44. That supports a large change's direction, and not its size. The other quantities are unchecked. No measured shift was compared for Ac. No measured shift was compared for P.", "limits": "There is no silicon channel, gate metal or fixed charge, and the layer was put at the interface by hand. The potentials have no explicit long-range electrostatics. PET-MAD's energies favour large dipoles more than r²SCAN's do, so it probably exaggerates differences between layers. The slab's free faces can set its gap. The melt's height is fixed by an assumed volume for each oxide, which the added thickness mostly repeats.", "note": "This is one small glass. Its step scatters from glass to glass by 0.6 to 1.2 V, depending on the layer, so only the mean of many is a prediction. A state's shares are as the DFT code divides it among the atoms, and another division would give other shares.", "zero_of_the_shifts": "The blank only adds HfO₂ to HfO₂, which should shift nothing, yet its vacuum step lies 0.26 ± 0.05 V from that of the stack with no layer, for an unknown cause. So the zero of these shifts is unsure by about that much, and those from the blank were mostly more negative than the measured ones.", "threshold_shift_of_all_cells_V": {"mean": -0.328, "standard_error": 0.091, "cells": 127, "mean_from_the_stack_with_no_layer": -0.067}, "r2SCAN": {"vacuum_step_hafnia_less_silica_eV": -1.467, "slab_gap_eV": 3.512, "highest_filled_state_shares": {"O": 0.95, "Si": 0.04, "Hf": 0.0, "Ac": 0.01, "P": 0.0}, "lowest_empty_state_shares": {"O": 0.46, "Si": 0.0, "Hf": 0.54, "Ac": 0.01, "P": 0.0}, "threshold_shift_V": -0.173, "largest_force_left_eV_per_angstrom": 0.36, "dopants": {"Ac": {"effective_coordination_number": 5.0, "oxygen_bond_angstrom": 2.495, "share_of_its_oxygens_on_Si": 0.27, "share_of_its_oxygens_on_Hf": 0.55}, "P": {"effective_coordination_number": 3.94, "oxygen_bond_angstrom": 1.534, "share_of_its_oxygens_on_Si": 0.38, "share_of_its_oxygens_on_Hf": 0.38}}, "Si_O_Si_bridges": 42, "oxygens_on_one_Si": 12, "O_O_bonds": 0}, "HSE06_on_that_structure": {"vacuum_step_hafnia_less_silica_eV": -1.568, "slab_gap_eV": 4.525}, "structure_from_the_learned_potentials": {"cell_angstrom": [10.5, 10.5, 30.0], "elements": "O O Si O Si O Si O O O O Si O Si O O Si O O O O O O Si O O O O Si O O O Si Si Si O O Si O O Si O Si O O Si Si O O Si O Si Si O Si Si O O O O O O O O O O O Si O O Si Si O O Hf Hf O O O Hf Hf O O O O Hf Hf O Hf O Hf Hf O O O O O O O Hf Hf O O O O O O O O O Hf Hf O O O Hf Hf O O Hf O Hf O O O O Hf O Hf Hf O Hf Hf O O O O O Hf O Hf O O O O Ac O Ac O P O O O O P O Ac O O O O P O Ac O O P O", "tags": "000011001110110101010000001100001000010110110011101011110100011001001010111221221112122122212111212211112111122112121222212221112221122212121221111111111111111111111111", "positions_angstrom": [[2.664, 7.051, 7.528], [5.564, 3.476, 8.0], [6.219, 0.589, 7.03], [2.446, 10.055, 8.94], [2.338, 5.394, 13.628], [6.211, 0.979, 10.512], [6.163, 3.412, 6.499], [1.375, 8.033, 5.495], [7.896, 9.584, 11.172], [6.639, 6.672, 9.924], [0.831, 5.992, 14.268], [8.824, 4.387, 7.317], [3.171, 6.657, 13.181], [5.913, 3.4, 11.366], [7.292, 1.156, 8.142], [9.98, 4.785, 11.588], [5.41, 6.345, 6.006], [4.084, 7.04, 9.927], [6.736, 7.254, 5.696], [10.406, 9.948, 10.045], [0.376, 8.959, 7.747], [8.032, 5.595, 7.997], [9.531, 3.603, 8.557], [0.558, 3.048, 8.579], [3.46, 4.846, 8.578], [6.916, 9.828, 6.295], [6.142, 2.585, 12.706], [7.11, 3.29, 10.227], [0.179, 8.973, 6.148], [4.008, 6.889, 5.312], [3.392, 2.081, 8.6], [5.607, 4.732, 5.682], [0.731, 3.722, 11.633], [7.649, 8.38, 6.487], [3.836, 6.4, 8.455], [9.908, 4.815, 6.177], [5.872, 1.86, 6.033], [9.265, 10.479, 11.015], [5.21, 6.528, 7.604], [1.563, 8.05, 10.236], [0.607, 0.99, 13.1], [7.77, 8.082, 8.098], [5.48, 7.55, 10.54], [9.144, 6.818, 10.147], [9.162, 8.438, 5.85], [3.307, 0.58, 7.977], [7.966, 6.803, 9.03], [9.808, 0.169, 12.529], [10.092, 7.323, 12.581], [0.934, 4.253, 6.071], [1.965, 4.518, 12.291], [4.21, 3.451, 8.863], [7.387, 1.754, 9.684], [5.903, 10.247, 12.948], [1.069, 9.167, 9.219], [6.364, 10.153, 11.437], [0.987, 2.714, 5.45], [4.567, 3.399, 10.459], [1.383, 4.032, 7.6], [1.86, 5.415, 5.438], [4.829, 0.07, 7.726], [1.045, 3.167, 10.125], [8.821, 1.381, 10.319], [2.594, 0.757, 6.522], [7.766, 3.491, 6.518], [0.489, 0.941, 14.757], [0.278, 0.039, 5.642], [2.464, 6.873, 5.908], [5.368, 9.143, 10.552], [0.528, 1.597, 7.831], [9.32, 6.23, 11.64], [1.073, 1.298, 6.301], [0.717, 4.669, 18.689], [0.356, 3.106, 21.033], [7.368, 4.92, 21.0], [2.397, 8.605, 24.268], [0.926, 8.608, 22.874], [1.238, 1.819, 19.026], [8.897, 8.616, 22.667], [2.398, 1.603, 24.267], [0.853, 6.622, 19.088], [10.334, 6.818, 20.899], [1.857, 9.555, 17.826], [1.251, 10.356, 24.688], [8.523, 3.93, 17.756], [2.398, 5.101, 24.265], [10.314, 3.354, 23.152], [2.064, 10.459, 20.579], [7.651, 5.107, 24.252], [3.696, 6.854, 24.638], [5.06, 6.856, 23.162], [3.586, 9.005, 20.636], [3.694, 10.354, 24.643], [9.955, 10.022, 20.794], [5.777, 4.94, 12.057], [4.576, 8.871, 18.854], [8.897, 1.606, 22.67], [5.681, 7.349, 12.169], [0.929, 5.104, 22.869], [5.058, 10.355, 23.164], [1.987, 1.951, 20.917], [8.628, 1.49, 15.397], [5.072, 10.306, 21.119], [6.153, 3.553, 15.944], [3.643, 8.609, 22.682], [7.677, 6.712, 16.749], [4.873, 7.238, 20.957], [7.521, 6.947, 21.026], [4.182, 8.64, 15.782], [6.173, 8.607, 22.868], [5.062, 3.354, 23.161], [6.888, 4.784, 17.268], [7.155, 9.195, 16.043], [6.175, 1.604, 22.875], [6.771, 5.514, 19.203], [10.316, 6.856, 23.15], [6.048, 7.441, 19.397], [8.948, 6.859, 24.62], [6.505, 10.353, 24.686], [7.65, 8.607, 24.253], [8.901, 5.108, 22.667], [8.974, 8.256, 20.542], [1.25, 3.356, 24.688], [8.946, 10.358, 24.63], [3.647, 1.602, 22.681], [2.378, 7.608, 19.729], [3.215, 8.197, 17.481], [2.082, 6.511, 17.344], [7.652, 1.604, 24.258], [10.312, 10.358, 23.155], [3.695, 3.351, 24.637], [5.888, 7.681, 15.784], [0.472, 10.483, 18.936], [6.175, 5.107, 22.867], [6.506, 3.359, 24.683], [1.253, 6.853, 24.683], [8.337, 3.355, 20.377], [8.946, 3.357, 24.623], [9.871, 3.072, 19.0], [3.647, 5.102, 22.681], [8.821, 8.396, 16.737], [0.929, 1.607, 22.873], [6.507, 6.857, 24.681], [9.936, 8.062, 18.544], [5.6, 3.693, 20.876], [2.466, 4.101, 17.058], [9.672, 7.675, 15.083], [6.348, 1.551, 14.726], [7.892, 6.132, 12.474], [0.249, 7.409, 14.02], [9.932, 10.324, 16.773], [1.985, 0.394, 12.623], [9.215, 1.16, 18.932], [3.442, 2.987, 20.03], [6.385, 6.111, 12.791], [5.206, 6.817, 17.45], [7.353, 0.917, 20.414], [1.236, 8.516, 13.988], [0.334, 2.526, 12.629], [7.475, 8.925, 19.29], [0.134, 2.306, 16.789], [10.006, 1.195, 15.949], [6.176, 6.262, 14.277], [2.827, 8.762, 12.118], [4.78, 4.165, 18.368], [2.835, 4.478, 14.852], [4.889, 3.187, 19.545], [5.626, 1.95, 19.089]]}, "structure_after_r2SCAN": {"cell_angstrom": [10.5, 10.5, 30.0], "elements": "O O Si O Si O Si O O O O Si O Si O O Si O O O O O O Si O O O O Si O O O Si Si Si O O Si O O Si O Si O O Si Si O O Si O Si Si O Si Si O O O O O O O O O O O Si O O Si Si O O Hf Hf O O O Hf Hf O O O O Hf Hf O Hf O Hf Hf O O O O O O O Hf Hf O O O O O O O O O Hf Hf O O O Hf Hf O O Hf O Hf O O O O Hf O Hf Hf O Hf Hf O O O O O Hf O Hf O O O O Ac O Ac O P O O O O P O Ac O O O O P O Ac O O P O", "tags": "000011001110110101010000001100001000010110110011101011110100011001001010111221221112122122212111212211112111122112121222212221112221122212121221111111111111111111111111", "positions_angstrom": [[2.664, 7.051, 7.528], [5.564, 3.476, 8.0], [6.219, 0.589, 7.03], [2.446, 10.055, 8.94], [2.44, 5.45, 13.49], [6.217, 0.875, 10.441], [6.163, 3.412, 6.499], [1.375, 8.033, 5.495], [7.952, 9.63, 11.326], [6.661, 6.511, 9.894], [0.888, 5.994, 14.085], [8.824, 4.387, 7.317], [3.409, 6.71, 13.371], [5.87, 3.276, 11.315], [7.292, 1.156, 8.142], [10.085, 4.848, 11.464], [5.41, 6.345, 6.006], [4.09, 6.962, 9.957], [6.736, 7.254, 5.696], [10.352, 9.89, 9.969], [0.376, 8.959, 7.747], [8.032, 5.595, 7.997], [9.531, 3.603, 8.557], [0.558, 3.048, 8.579], [3.46, 4.846, 8.578], [6.916, 9.828, 6.295], [6.032, 2.39, 12.594], [7.079, 3.22, 10.196], [0.179, 8.973, 6.148], [4.008, 6.889, 5.312], [3.392, 2.081, 8.6], [5.607, 4.732, 5.682], [0.878, 3.854, 11.537], [7.649, 8.38, 6.487], [3.836, 6.4, 8.455], [9.908, 4.815, 6.177], [5.872, 1.86, 6.033], [9.315, 10.494, 10.997], [5.21, 6.528, 7.604], [1.605, 8.063, 10.259], [0.788, 1.128, 12.985], [7.77, 8.082, 8.098], [5.526, 7.414, 10.504], [9.157, 6.898, 10.112], [9.162, 8.438, 5.85], [3.307, 0.58, 7.977], [7.972, 6.798, 9.019], [10.039, 0.276, 12.396], [10.082, 7.389, 12.53], [0.934, 4.253, 6.071], [2.097, 4.79, 12.022], [4.21, 3.451, 8.863], [7.391, 1.704, 9.674], [5.607, 9.98, 12.735], [1.087, 9.142, 9.222], [6.358, 10.041, 11.337], [0.987, 2.714, 5.45], [4.517, 3.343, 10.447], [1.383, 4.032, 7.6], [1.86, 5.415, 5.438], [4.829, 0.07, 7.726], [1.118, 3.166, 10.082], [8.832, 1.371, 10.293], [2.594, 0.757, 6.522], [7.766, 3.491, 6.518], [0.539, 1.05, 14.618], [0.278, 0.039, 5.642], [2.464, 6.873, 5.908], [5.565, 8.986, 10.346], [0.528, 1.597, 7.831], [9.396, 6.267, 11.577], [1.073, 1.298, 6.301], [0.366, 4.682, 18.228], [-0.044, 3.066, 20.433], [6.928, 4.937, 20.34], [1.994, 8.558, 23.628], [0.524, 8.561, 22.234], [0.891, 1.79, 18.427], [8.494, 8.569, 22.027], [1.996, 1.556, 23.627], [0.562, 6.635, 18.495], [9.929, 6.8, 20.313], [1.616, 9.567, 17.36], [0.848, 10.309, 24.048], [8.222, 4.161, 17.221], [1.995, 5.054, 23.625], [9.912, 3.307, 22.512], [1.684, 10.42, 20.024], [7.248, 5.059, 23.612], [3.293, 6.806, 23.997], [4.658, 6.808, 22.522], [3.207, 8.956, 19.984], [3.292, 10.307, 24.002], [9.559, 10.038, 20.256], [5.819, 4.822, 11.954], [4.205, 8.82, 18.21], [8.495, 1.558, 22.03], [5.784, 7.231, 12.144], [0.527, 5.056, 22.229], [4.656, 10.308, 22.524], [1.598, 1.911, 20.309], [8.491, 1.398, 14.745], [4.725, 10.254, 20.491], [5.92, 3.374, 15.606], [3.24, 8.562, 22.041], [7.302, 6.894, 16.362], [4.568, 7.214, 20.304], [7.156, 6.956, 20.286], [3.958, 8.914, 15.162], [5.77, 8.559, 22.228], [4.659, 3.307, 22.521], [6.559, 4.85, 16.608], [6.841, 9.298, 15.452], [5.772, 1.556, 22.235], [6.261, 5.47, 18.554], [9.913, 6.808, 22.51], [5.693, 7.435, 18.686], [8.545, 6.811, 23.98], [6.102, 10.306, 24.046], [7.247, 8.559, 23.613], [8.498, 5.06, 22.026], [8.646, 8.247, 19.915], [0.848, 3.308, 24.048], [8.543, 10.311, 23.99], [3.244, 1.555, 22.041], [2.027, 7.491, 19.341], [2.893, 8.239, 16.74], [1.747, 6.568, 16.811], [7.25, 1.557, 23.617], [9.91, 10.311, 22.514], [3.292, 3.304, 23.997], [5.568, 7.786, 15.133], [0.125, 10.435, 18.402], [5.772, 5.059, 22.227], [6.103, 3.312, 24.042], [0.85, 6.805, 24.043], [7.913, 3.384, 19.763], [8.543, 3.31, 23.983], [9.492, 3.111, 18.416], [3.244, 5.054, 22.041], [8.39, 8.51, 16.444], [0.526, 1.559, 22.232], [6.104, 6.81, 24.041], [9.745, 8.211, 18.068], [5.215, 3.628, 20.248], [2.034, 3.93, 16.629], [9.623, 7.59, 15.01], [6.042, 1.271, 14.598], [7.973, 5.982, 12.377], [0.242, 7.41, 13.983], [9.673, 10.409, 16.363], [2.205, 0.548, 12.616], [8.854, 1.188, 18.399], [3.063, 2.902, 19.423], [6.478, 5.94, 12.693], [4.796, 6.887, 16.716], [6.982, 0.983, 19.831], [1.242, 8.516, 14.015], [0.568, 2.693, 12.596], [7.257, 8.847, 18.421], [-0.343, 2.468, 16.353], [9.768, 1.246, 15.511], [6.264, 5.986, 14.183], [2.952, 8.859, 12.19], [4.322, 4.157, 17.787], [2.836, 4.314, 14.528], [4.488, 3.152, 18.911], [5.214, 1.918, 18.429]]}, "run_times": ["melt and quench of 2 cells with the learned potential PET-MAD, 64 runs (168 atoms): 2,144 to 7,727 s each on 4 vCPUs (AMD EPYC, Intel Xeon).", "r²SCAN relaxation, 127 runs (168 atoms): 392 to 2,006 s each on 16 vCPUs (AMD EPYC, Intel Xeon).", "HSE06 single point, 4 runs (168 atoms): 931 to 1,715 s each on 16 vCPUs (AMD EPYC, Intel Xeon)."]}